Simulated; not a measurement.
{"material": "amorphous SiO₂/largely crystalline HfO₂ with an oxide layer of 75% Y and 25% Ga", "family": "dipole layers between amorphous silica and largely crystalline hafnia", "design": {"dopant": "Ga", "codopant": "Y", "share": 75}, "added_cations_1e14_per_cm2": {"Ga": 1.81, "Y": 5.44}, "method": "Learned potentials made this structure. NEP89 quenched the two films, and PET-MAD relaxed them, and then, with every mass set to 25 u, melted the middle of the stack at 5000 K, held it at 3200 K for 4.5 ps, cooled it to 1400 K in 9 ps and then to 100 K, and relaxed it. r²SCAN at 500 eV (PAW, Γ point, dipole correction) then relaxed it for up to 12 steps, towards 0.12 eV/Å. Atoms tagged 0 stayed where the potentials put them, and those tagged 2 moved as one body. The undoped stacks' and crystalline oxides' values were calculated beforehand in the DFT code, with the same PAW files. A threshold shift is the vacuum step of a blank, which is the same stack with a layer of HfO₂, less this stack's.", "check_against_measurements": "This method missed its check: for six elements, differences between mean shifts were 0.32 V off, where 0.25 was allowed and predicting no change gives 0.44. That supports a large change's direction, and not its size. The other quantities are unchecked. No measured shift was compared for Ga. Measured with Y alone, in other stacks: −0.14 V for 0.1 nm of its oxide, and −0.22 V for 0.7 nm (Zheng et al., IEEE Transactions on Electron Devices, 2022).", "limits": "There is no silicon channel, gate metal or fixed charge, and the layer was put at the interface by hand. The potentials have no explicit long-range electrostatics. PET-MAD's energies favour large dipoles more than r²SCAN's do, so it probably exaggerates differences between layers. The slab's free faces can set its gap. The melt's height is fixed by an assumed volume for each oxide, which the added thickness mostly repeats.", "note": "This is one small glass. Its step scatters from glass to glass by 0.6 to 1.2 V, depending on the layer, so only the mean of many is a prediction. A state's shares are as the DFT code divides it among the atoms, and another division would give other shares.", "zero_of_the_shifts": "The blank only adds HfO₂ to HfO₂, which should shift nothing, yet its vacuum step lies 0.26 ± 0.05 V from that of the stack with no layer, for an unknown cause. So the zero of these shifts is unsure by about that much, and those from the blank were mostly more negative than the measured ones. This layer's mean shift is negative from the blank and positive from the stack with no layer, so the calculation doesn't show which way it moves a threshold.", "threshold_shift_of_all_cells_V": {"mean": -0.229, "standard_error": 0.067, "cells": 128, "mean_from_the_stack_with_no_layer": 0.036}, "r2SCAN": {"vacuum_step_hafnia_less_silica_eV": -1.686, "slab_gap_eV": 3.538, "highest_filled_state_shares": {"Si": 0.0, "O": 0.93, "Hf": 0.05, "Y": 0.02, "Ga": 0.0}, "lowest_empty_state_shares": {"Si": 0.0, "O": 0.53, "Hf": 0.46, "Y": 0.0, "Ga": 0.01}, "threshold_shift_V": 0.525, "largest_force_left_eV_per_angstrom": 0.099, "dopants": {"Ga": {"effective_coordination_number": 4.22, "oxygen_bond_angstrom": 1.876, "share_of_its_oxygens_on_Si": 0.33, "share_of_its_oxygens_on_Hf": 0.56}, "Y": {"effective_coordination_number": 5.15, "oxygen_bond_angstrom": 2.265, "share_of_its_oxygens_on_Si": 0.48, "share_of_its_oxygens_on_Hf": 0.63}}, "Si_O_Si_bridges": 40, "oxygens_on_one_Si": 16, "O_O_bonds": 0}, "structure_from_the_learned_potentials": {"cell_angstrom": [10.5, 10.5, 30.0], "elements": "Si Si O O Si O Si O Si Si O O O O O O Si O O Si O O Si O O O O O Si O O O O Si O O Si Si O O Si O Si Si O O Si Si O O O O O O Si O O O O O O O Si O O Si O Si Si O O Si O O O O O O Hf O Hf O O O Hf O O O O O O O Hf O O Hf O O O Hf O Hf Hf Hf Hf O Hf O Hf Hf O Hf O O O O O Hf O O Hf Hf O O Hf Hf O O O O O O O O O Hf Hf O O O Hf O Hf Hf O Y O O Y O O Ga O Y Y Y O O O O Ga O Y O", "tags": "01010000111000011101111001001111111001100001110001010110001110011110111022211112211121111122122211112122122121122121211221212111121112221121111211111111111111111111", "positions_angstrom": [[4.026, 0.804, 6.435], [0.028, 8.514, 15.572], [7.85, 9.579, 5.589], [7.026, 7.277, 10.383], [6.425, 9.243, 6.347], [7.815, 1.216, 8.803], [9.622, 6.257, 6.264], [5.628, 2.714, 9.082], [3.654, 8.666, 9.938], [0.702, 1.144, 11.384], [9.19, 4.247, 12.349], [0.784, 2.546, 5.744], [5.471, 4.987, 5.795], [0.204, 5.222, 5.564], [9.85, 6.064, 7.883], [4.768, 7.786, 9.042], [7.017, 2.236, 9.784], [0.283, 10.15, 11.892], [6.724, 6.075, 7.856], [5.976, 6.66, 9.264], [10.352, 4.405, 9.975], [3.509, 3.49, 10.336], [9.34, 3.585, 10.908], [9.876, 7.841, 5.917], [8.093, 5.905, 5.755], [2.354, 9.454, 9.322], [2.8, 4.302, 5.683], [1.184, 4.244, 7.757], [5.67, 4.254, 14.842], [6.721, 1.548, 11.189], [1.557, 6.173, 9.568], [1.675, 1.326, 10.086], [2.521, 0.884, 14.925], [4.659, 3.983, 9.364], [5.382, 5.317, 9.986], [3.598, 0.368, 7.968], [8.024, 10.09, 8.712], [1.864, 6.608, 11.123], [8.979, 8.989, 15.655], [4.524, 2.376, 6.279], [1.084, 0.961, 6.047], [5.212, 10.276, 5.963], [9.383, 9.387, 6.159], [7.549, 8.53, 11.299], [4.338, 5.14, 15.18], [1.639, 1.796, 12.572], [1.238, 4.073, 6.145], [2.177, 0.593, 8.757], [4.113, 4.438, 7.936], [4.414, 9.808, 10.828], [6.049, 7.687, 5.948], [3.159, 7.553, 11.007], [2.629, 0.649, 5.567], [8.166, 9.564, 10.217], [4.919, 9.823, 12.37], [6.734, 9.429, 7.949], [9.28, 9.691, 7.764], [1.032, 0.646, 7.635], [7.969, 3.521, 10.045], [9.902, 2.041, 11.123], [0.595, 7.516, 11.553], [10.432, 10.447, 5.466], [4.257, 4.004, 6.379], [6.391, 9.098, 12.283], [5.474, 3.601, 13.328], [10.39, 8.646, 12.413], [8.797, 8.326, 12.356], [0.467, 5.274, 8.777], [1.523, 1.96, 14.231], [10.308, 4.598, 15.653], [0.456, 8.466, 13.974], [6.55, 6.152, 6.262], [5.474, 9.843, 23.722], [7.94, 8.424, 22.38], [2.924, 9.967, 23.835], [7.762, 1.774, 14.005], [3.402, 3.094, 20.194], [0.277, 1.267, 21.834], [3.171, 9.359, 15.133], [10.447, 9.995, 23.878], [9.776, 1.42, 23.526], [8.446, 2.802, 16.511], [0.246, 8.295, 21.864], [2.672, 1.015, 18.206], [9.543, 4.758, 23.393], [7.857, 5.11, 17.846], [5.228, 1.879, 18.445], [7.656, 6.68, 20.486], [4.455, 6.675, 19.062], [0.17, 4.798, 21.712], [3.036, 6.624, 23.763], [7.964, 4.572, 22.209], [1.199, 10.127, 18.297], [0.539, 3.083, 23.672], [8.409, 6.45, 23.853], [6.696, 10.028, 22.152], [7.05, 5.114, 15.02], [4.579, 10.183, 16.267], [5.278, 5.259, 21.678], [8.671, 0.756, 19.021], [5.504, 1.368, 21.917], [3.876, 1.182, 19.789], [4.179, 8.307, 23.274], [1.869, 3.079, 22.146], [5.969, 9.493, 17.626], [2.692, 8.334, 21.86], [1.58, 10.03, 22.229], [8.521, 2.726, 19.211], [4.231, 1.12, 23.526], [6.758, 3.263, 17.764], [1.998, 6.628, 20.134], [9.601, 8.099, 23.43], [0.349, 6.51, 23.734], [0.021, 4.574, 18.702], [2.769, 4.872, 21.919], [7.42, 0.476, 17.475], [5.756, 1.811, 24.534], [0.983, 6.497, 18.422], [2.399, 5.614, 17.324], [8.626, 3.03, 24.234], [6.905, 6.399, 22.336], [8.622, 4.975, 19.685], [8.015, 0.94, 22.804], [10.261, 1.111, 17.675], [4.298, 5.008, 23.428], [10.454, 3.244, 17.199], [1.826, 3.101, 16.781], [6.531, 4.081, 19.74], [9.625, 6.843, 19.13], [3.455, 3.084, 23.597], [9.981, 9.642, 19.307], [4.94, 0.79, 13.067], [0.088, 7.106, 16.39], [5.527, 6.836, 23.71], [2.709, 1.216, 22.005], [1.662, 6.534, 22.165], [4.282, 6.334, 16.916], [7.577, 10.025, 20.241], [5.987, 4.363, 24.214], [4.723, 9.7, 19.15], [3.471, 8.231, 19.923], [5.174, 8.485, 21.502], [4.659, 4.684, 19.785], [6.816, 2.877, 23.295], [2.148, 8.319, 18.288], [1.8, 5.368, 15.207], [5.013, 4.549, 17.75], [2.148, 5.5, 12.284], [8.786, 3.759, 14.343], [5.785, 7.68, 16.587], [10.492, 1.914, 14.739], [6.347, 1.905, 12.896], [5.722, 2.968, 15.876], [3.705, 2.07, 16.538], [7.982, 6.893, 16.574], [8.759, 0.765, 15.606], [7.581, 8.343, 18.132], [3.04, 7.439, 15.618], [2.3, 3.395, 14.299], [3.915, 9.027, 13.378], [8.526, 8.268, 19.722], [1.103, 9.568, 16.218], [3.346, 3.707, 12.358], [2.272, 10.087, 20.191]]}, "structure_after_r2SCAN": {"cell_angstrom": [10.5, 10.5, 30.0], "elements": "Si Si O O Si O Si O Si Si O O O O O O Si O O Si O O Si O O O O O Si O O O O Si O O Si Si O O Si O Si Si O O Si Si O O O O O O Si O O O O O O O Si O O Si O Si Si O O Si O O O O O O Hf O Hf O O O Hf O O O O O O O Hf O O Hf O O O Hf O Hf Hf Hf Hf O Hf O Hf Hf O Hf O O O O O Hf O O Hf Hf O O Hf Hf O O O O O O O O O Hf Hf O O O Hf O Hf Hf O Y O O Y O O Ga O Y Y Y O O O O Ga O Y O", "tags": "01010000111000011101111001001111111001100001110001010110001110011110111022211112211121111122122211112122122121122121211221212111121112221121111211111111111111111111", "positions_angstrom": [[4.026, 0.804, 6.435], [-0.245, 8.6, 15.438], [7.85, 9.579, 5.589], [6.919, 7.324, 10.375], [6.425, 9.243, 6.347], [7.815, 1.216, 8.803], [9.622, 6.257, 6.264], [5.628, 2.714, 9.082], [3.621, 8.65, 9.87], [0.618, 1.17, 11.347], [9.122, 4.243, 12.276], [0.784, 2.546, 5.744], [5.471, 4.987, 5.795], [0.204, 5.222, 5.564], [9.85, 6.064, 7.883], [4.701, 7.748, 8.969], [7.026, 2.255, 9.752], [0.197, 10.194, 11.922], [6.724, 6.075, 7.856], [5.929, 6.653, 9.237], [10.373, 4.412, 9.983], [3.486, 3.5, 10.332], [9.301, 3.589, 10.837], [9.876, 7.841, 5.917], [8.093, 5.905, 5.755], [2.315, 9.438, 9.28], [2.8, 4.302, 5.683], [1.184, 4.244, 7.757], [5.477, 4.381, 14.685], [6.78, 1.589, 11.171], [1.566, 6.179, 9.544], [1.672, 1.289, 10.111], [2.32, 0.985, 14.821], [4.652, 3.977, 9.365], [5.371, 5.312, 9.98], [3.598, 0.368, 7.968], [8.024, 10.09, 8.712], [1.808, 6.68, 11.078], [8.714, 9.081, 15.402], [4.524, 2.376, 6.279], [1.084, 0.961, 6.047], [5.212, 10.276, 5.963], [9.383, 9.387, 6.159], [7.451, 8.57, 11.278], [4.158, 5.294, 14.956], [1.451, 1.93, 12.543], [1.238, 4.073, 6.145], [2.177, 0.593, 8.757], [4.113, 4.438, 7.936], [4.406, 9.804, 10.718], [6.049, 7.687, 5.948], [3.139, 7.569, 10.989], [2.629, 0.649, 5.567], [8.144, 9.574, 10.217], [4.831, 9.89, 12.277], [6.734, 9.429, 7.949], [9.28, 9.691, 7.764], [1.032, 0.646, 7.635], [7.958, 3.566, 9.941], [9.824, 2.031, 10.997], [0.528, 7.61, 11.409], [10.432, 10.447, 5.466], [4.257, 4.004, 6.379], [6.322, 9.186, 12.277], [5.332, 3.692, 13.184], [10.285, 8.661, 12.334], [8.707, 8.297, 12.3], [0.467, 5.274, 8.777], [1.325, 2.109, 14.202], [10.153, 4.716, 15.465], [0.31, 8.35, 13.891], [6.55, 6.152, 6.262], [5.129, 9.897, 23.523], [7.595, 8.478, 22.181], [2.579, 10.021, 23.636], [7.58, 1.854, 13.941], [3.083, 3.139, 20.008], [-0.085, 1.335, 21.628], [2.994, 9.498, 14.999], [10.102, 10.049, 23.679], [9.431, 1.474, 23.326], [8.23, 2.92, 16.393], [-0.097, 8.342, 21.674], [2.473, 0.986, 18.019], [9.198, 4.812, 23.194], [7.584, 5.213, 17.693], [4.982, 1.954, 18.325], [7.335, 6.761, 20.298], [4.125, 6.72, 18.864], [-0.208, 4.87, 21.499], [2.69, 6.678, 23.564], [7.619, 4.626, 22.01], [0.911, 10.222, 18.134], [0.194, 3.137, 23.473], [8.064, 6.504, 23.654], [6.35, 10.082, 21.953], [6.853, 5.248, 14.863], [4.412, 10.283, 16.119], [4.936, 5.296, 21.491], [8.393, 0.853, 18.907], [5.159, 1.422, 21.718], [3.613, 1.229, 19.618], [3.834, 8.36, 23.075], [1.524, 3.133, 21.947], [5.739, 9.566, 17.512], [2.347, 8.388, 21.66], [1.235, 10.084, 22.03], [8.197, 2.815, 19.119], [3.886, 1.174, 23.327], [6.526, 3.357, 17.621], [1.711, 6.66, 19.935], [9.256, 8.153, 23.231], [0.004, 6.564, 23.535], [-0.253, 4.65, 18.53], [2.424, 4.926, 21.72], [7.177, 0.58, 17.342], [5.412, 1.864, 24.335], [0.69, 6.533, 18.211], [2.073, 5.7, 17.013], [8.281, 3.084, 24.035], [6.56, 6.452, 22.137], [8.347, 5.062, 19.548], [7.67, 0.994, 22.606], [9.986, 1.225, 17.589], [3.953, 5.061, 23.229], [10.252, 3.345, 17.013], [1.601, 3.031, 16.768], [6.218, 4.201, 19.557], [9.392, 6.899, 19.074], [3.11, 3.138, 23.398], [9.686, 9.728, 19.173], [4.776, 0.894, 12.886], [-0.24, 7.231, 16.31], [5.182, 6.89, 23.511], [2.364, 1.27, 21.806], [1.317, 6.588, 21.966], [3.976, 6.396, 16.727], [7.22, 10.091, 20.041], [5.642, 4.417, 24.015], [4.433, 9.734, 18.989], [3.139, 8.284, 19.727], [4.842, 8.526, 21.323], [4.336, 4.74, 19.575], [6.471, 2.931, 23.096], [1.828, 8.39, 18.107], [1.523, 5.671, 14.824], [4.654, 4.569, 17.556], [2.003, 5.615, 12.308], [8.577, 3.843, 14.242], [5.491, 7.751, 16.479], [10.295, 2.051, 14.709], [6.204, 1.987, 12.799], [5.528, 3.099, 15.717], [3.508, 2.195, 16.444], [7.676, 6.961, 16.369], [8.558, 0.842, 15.518], [7.377, 8.424, 17.934], [2.785, 7.579, 15.439], [2.117, 3.532, 14.284], [3.801, 9.126, 13.282], [8.273, 8.337, 19.544], [0.78, 9.703, 16.059], [3.194, 3.764, 12.329], [1.947, 10.143, 20.025]]}, "run_times": ["melt and quench of 2 cells with the learned potential PET-MAD, 64 runs (164 atoms): 2,831 to 5,038 s each on 4 vCPUs (AMD EPYC, Intel Xeon).", "r²SCAN relaxation, 128 runs (164 atoms): 103 to 878 s each on 16 vCPUs (AMD EPYC, Intel Xeon).", "HSE06 single point, 4 runs (164 atoms): 434 to 702 s each on 16 vCPUs (AMD EPYC, Intel Xeon)."]}